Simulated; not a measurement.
{"formula": "BaRh2SnSb", "space_group": "P4/nmm", "property": "Bader charges", "method": {"name": "r²SCAN, with Bader's analysis of the density", "program": "our DFT code", "known_error": "In our tests on over 100 crystals, our DFT code's and VASP's mean charges of an element differed by 0.01 e in the median, and by about 0.3 e at most, in perchlorates, where our DFT code's match a calculation with all the electrons."}, "notes": ["Sites are numbered by element in the order of the structure's list, and are given only where an element's atoms differ by 0.05 e or more.", "A Bader charge is not an oxidation state: in a salt it's usually smaller, and in an alloy it also counts how the atoms share the space.", "Our own script averages the atoms' charges, and gives any maximum of the density on a bond between two like atoms of a non-metal or metalloid to those atoms.", "Electrons between the atoms, as in an electride, count as an atom's unless the density has a maximum there.", "The values leave out spin–orbit coupling.", "The remaining notes are on the crystal's structure and ground state.", "The magnetic orders were compared without spin–orbit coupling, which is strong on Rh, and can change which is lowest."], "caution": "The crystal's structure or ground state is in some doubt; see the notes after the results.", "structure": {"origin_choice": 2, "cell": {"a": 4.607, "c": 10.933}, "sites": [["Ba", "2c", 0.25, 0.25, 0.2474], ["Rh", "2a", 0.75, 0.25, 0], ["Rh", "2c", 0.25, 0.25, 0.6295], ["Sn", "2b", 0.75, 0.25, 0.5], ["Sb", "2c", 0.25, 0.25, 0.8771]], "relaxed_in": "r²SCAN", "starting_structure": "a calculated one from the Open Quantum Materials Database"}, "values": {"mean_charges_e": {"Ba": 1.26, "Rh": -0.76, "Sn": 0.27, "Sb": 0.0}, "charges_of_unlike_sites_e": {"Rh1": -0.56, "Rh2": -0.97}, "mean_basin_volumes_Å3": {"Ba": 24.8, "Rh": 22.5, "Sn": 22.1, "Sb": 24.2}}, "ground_state": {"method": "r²SCAN", "program": "our DFT code", "energy_above_hull_meV_per_atom": 29, "magnetic_order": "antiferromagnetic", "kind_of_order_is_decided_in_this_method": false}, "notes_on_the_results": {"notes": ["The remaining notes are on the crystal's structure and ground state.", "The magnetic order is undecided, since the lowest states are too close to rank with confidence. DFT often gives a metal weak moments that the real one lacks, so this one's may not be real."]}, "run_times": {"this_property": ["Our DFT code, r²SCAN single point with Bader charges (20 atoms, 256 k-points, spin-polarised): 55 s on 16 vCPUs (AMD EPYC)."]}}